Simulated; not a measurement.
{"formula": "W3MoS8", "space_group": "P-6m2", "property": "surface energy and band edges", "of": {"face": "(0 0 0 1)", "terminations": ["S, with W at 1.56 Å, S at 3.12 Å, S at 6.25 Å, W at 7.81 Å, S at 9.37 Å, S at 12.48 Å and Mo at 14.04 Å beneath it as cut", "S, with W at 1.56 Å, S at 3.12 Å, S at 6.24 Å and Mo at 7.79 Å beneath it as cut"]}, "method": {"name": "r²SCAN+rVV10 on a slab, with HSE06 for the band edges that are marked so", "program": "dft", "known_error": "In our tests on ten faces, ionisation energies were on average 0.4 eV off in HSE06 and 0.8 in r²SCAN, and up to 1.1 and 1.7 too low (MgO), and seven faces' affinities 0.3 and 0.4 eV off on average, and up to 0.9 and 1.2; the surface energy is untested."}, "notes": ["Layers, chains or molecules can stay where they began, with forces under the limit, so the outer atoms' moves are unsure.", "The cut breaks no bond between nearest neighbours.", "The slab's two sides differ, so its energy and stress are their means, and any pair of numbers is in the order of the terminations.", "The slab is bare and stoichiometric. A learned potential (PET-OMat) chose its cut, and r²SCAN+rVV10 relaxed it from the crystal's own positions, with its middle held. A reconstruction may have been missed.", "The values leave out spin–orbit coupling."], "caution": "The crystal's structure or ground state is in some doubt; see the notes after the results.", "values": {"mean_surface_energy_J_per_m2": 0.2, "cleavage_energy_meV_per_A2": 24.7, "ionisation_energy_eV": [5.31, 5.31], "electron_affinity_eV": [4.37, 4.37], "ionisation_energy_hse06_eV": [5.5, 5.5], "electron_affinity_hse06_eV": [4.19, 4.19], "mean_tensile_surface_stress_averaged_over_directions_N_per_m": 0.0, "outer_atoms_move_out_from_slab_middle_A": [{"S": 0.0}, {"S": 0.0}]}, "structure": {"cell": {"a": 3.171, "c": 24.954}, "sites": [["W", "1a", 0, 0, 0], ["W", "2h", "1/3", "2/3", 0.2503], ["Mo", "1b", 0, 0, 0.5], ["S", "2g", 0, 0, 0.1877], ["S", "2g", 0, 0, 0.3129], ["S", "2h", "1/3", "2/3", 0.0626], ["S", "2h", "1/3", "2/3", 0.4376]], "relaxed_in": "r²SCAN+rVV10", "starting_structure": "an ordered model of a disordered alloy, made by putting other elements into a structure from the Materials Project or the Crystallography Open Database and relaxing it with the learned potential PET-OMat", "slab": {"atoms": 24, "thickness_A": 49.9, "surface_cell": {"a": 3.17, "b": 3.17, "gamma": 120.0}}}, "ground_state": {"method": "r²SCAN+rVV10", "program": "dft", "energy_above_hull_meV_per_atom": 0, "magnetic_order": "none"}, "notes_on_the_results": {"notes": ["Another cut of this face gives 0.2 J/m², as the mean of its two sides.", "The remaining notes are on the crystal's structure and ground state.", "At its size, the gap in r²SCAN+rVV10 is typically 20 to 40% too narrow, by our tests, and can be under half the real one."]}, "run_times": {"this_property": ["The learned potential PET-OMat, first guess at the structure, which DFT may not use (12 atoms): 9 s on 4 vCPUs (Intel Xeon).", "The learned potential PET-OMat, screening and relaxations of candidate slabs, 2 runs: 2.1 min (at most 200 atoms, 1 face) and 6.6 min (at most 128 atoms, 14 faces) on 16 vCPUs (AMD EPYC).", "r²SCAN+rVV10 single point, 4 runs (24 atoms, 81 k-points, cell with vacuum): 11 to 13 s each on 16 vCPUs (AMD EPYC), summing to 48 s.", "r²SCAN+rVV10 single point, 5 runs (12 atoms): from 5 s (36 k-points, cell with vacuum) to 11 s (81 k-points, cell with vacuum) on 4 vCPUs (AMD EPYC), summing to 43 s.", "r²SCAN+rVV10 relaxation in a fixed cell, 4 runs (49 k-points, cell with vacuum, 2 steps): from 5 s (12 atoms) to 13 s (24 atoms) on 16 vCPUs (AMD EPYC), summing to 34 s.", "r²SCAN+rVV10 single point with band energies, 2 runs (24 atoms, 81 k-points, bands at 19 k-points, cell with vacuum): 16 to 17 s each on 16 vCPUs (AMD EPYC).", "r²SCAN+rVV10 single point with band energies (12 atoms, 162 k-points, bands at 1 k-point): 14 s on 4 vCPUs (AMD EPYC).", "HSE06 single point with band energies (12 atoms, 162 k-points, bands at 1 k-point): 44 s on 16 vCPUs (AMD EPYC).", "HSE06 single point, 3 runs (12 atoms): from 29 s (36 k-points, cell with vacuum) to 64 s (162 k-points) on 16 vCPUs (AMD EPYC), summing to 2.1 min.", "Together these used 3.7 vCPU-hours.", "These runs were for 2 cuts of its faces together."]}}